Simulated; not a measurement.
{"formula": "Er3Ni19B10", "space_group": "C2/m", "property": "Bader charges", "method": {"name": "r²SCAN, with Bader's analysis of the density", "program": "our DFT code", "known_error": "In our tests on ten compounds of lanthanides with 4f in the core, our DFT code's charge on the lanthanide was 0.03 to 0.08 e higher than VASP's, and no other element's differed by more."}, "notes": ["Sites are numbered by element in the order of the structure's list, and are given only where an element's atoms differ by 0.05 e or more.", "A Bader charge is not an oxidation state: in a salt it's usually smaller, and in an alloy it also counts how the atoms share the space.", "Our own script averages the atoms' charges, and gives any maximum of the density on a bond between two like atoms of a non-metal or metalloid to those atoms.", "Electrons between the atoms, as in an electride, count as an atom's unless the density has a maximum there.", "The remaining notes are on the crystal's structure and ground state.", "Er is calculated as trivalent, with its 4f electrons held in the core, so their moment and levels are left out. Its PAW file is pslibrary's, regenerated with an added f projector that was set by agreement with VASP."], "values": {"mean_charges_e": {"Er": 1.67, "Ni": -0.1, "B": -0.32}, "charges_of_unlike_sites_e": {"Er1": 1.59, "Er2": 1.71, "Ni1": -0.03, "Ni2": -0.02, "Ni3": -0.1, "Ni4": -0.11, "Ni5": -0.18, "Ni6": -0.12, "Ni7": -0.02, "B1": -0.32, "B2": -0.38, "B3": -0.26}, "mean_basin_volumes_Å3": {"Er": 13.5, "Ni": 10.7, "B": 7.7}}, "structure": {"cell": {"a": 13.041, "b": 8.623, "c": 5.709, "beta": 91.44}, "sites": [["Er", "2a", 0, 0, 0], ["Er", "4i", 0.374, 0, 0.6139], ["Ni", "2c", 0, 0, 0.5], ["Ni", "4i", 0.1621, 0, 0.7041], ["Ni", "4i", 0.1828, 0, 0.2704], ["Ni", "4i", 0.3779, 0, 0.127], ["Ni", "8j", 0.0299, 0.2589, 0.6989], ["Ni", "8j", 0.1274, 0.2496, 0.074], ["Ni", "8j", 0.2185, 0.264, 0.6979], ["B", "4g", 0, 0.3838, 0], ["B", "8j", 0.1178, 0.1829, 0.4299], ["B", "8j", 0.246, 0.1045, 0.9743]], "relaxed_in": "r²SCAN", "starting_structure": "a calculated one from the Materials Project"}, "ground_state": {"method": "r²SCAN", "program": "our DFT code", "energy_above_hull_meV_per_atom": 0, "magnetic_order_without_4f_moments": "none"}, "run_times": {"this_property": ["Our DFT code, r²SCAN single point with Bader charges (32 atoms, 288 k-points): 99 s on 16 vCPUs (AMD EPYC)."]}}